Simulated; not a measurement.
{"formula": "Ga", "space_group": "Cmce", "property": "Seebeck coefficient against doping and temperature", "of": {"carriers": "electrons"}, "method": {"name": "Boltzmann equation at a constant relaxation time, on HSE06's bands with spin–orbit coupling, as our own script fitted them to its levels and r²SCAN's", "program": "The DFT code and BoltzTraP2 26.3.1", "known_error": "In our tests on five undoped semimetals at 300 K, it had the wrong sign in two, and missed the measured coefficients by 8 to 79 μV/K, while it gave another, Fe₂VAl, a false gap of about 1 eV. In later tests with the DFT code on ScAs and WSi₂, whose bands overlap by over 1 eV, it had the right signs, and missed their small coefficients by up to 7 μV/K. Our only test on a doped crystal whose bands overlap by over 0.1 eV in r²SCAN was Cu₃SbSe₄, which is really a semiconductor, and there it missed measured coefficients by up to 370 μV/K."}, "notes": ["Each mass is that of one parabolic band with as many electrons and the same conductivity or Seebeck coefficient. Those are of the electrons alone, and count the undoped crystal's own among them.", "The values without an axis are for grains of all orientations side by side.", "While one sign of carrier conducts, the coefficient depends on how the relaxation time changes with energy, and not on its length. The second set of values has scattering in proportion to the density of states, which in doped crystals missed measurements by more, nearly always falling short, and sometimes had the wrong sign. Among undoped semimetals it had the measured sign in CoSi, NbP, NbAs, TaAs and ScAs, but on r²SCAN's bands not in Fe₂VAl.", "Doping only moves the Fermi level in the static crystal's bands, which is crude at 10²¹ per cm³. Phonon drag and polarons are left out, and whether the crystal can be so doped or so heated isn't calculated."], "caution": "Some of these results are doubtful; see the notes after them.", "values": {"seebeck_coefficient_microvolt_per_K": null}, "structure": {"cell": {"a": 4.463, "b": 7.597, "c": 4.529}, "sites": [["Ga", "8f", 0, 0.1558, 0.0848]], "relaxed_in": "r²SCAN", "starting_structure": "a measured one from the Crystallography Open Database"}, "ground_state": {"method": "r²SCAN", "program": "dft", "energy_above_hull_meV_per_atom": 0, "magnetic_order": "none"}, "notes_on_the_results": {"notes": ["The interpolation misses further points by about 45 meV, which is more than our check allows. So the figures are only a guide, and aren't counted as this crystal's values.", "The bands are r²SCAN's, corrected by a fit to HSE06's own levels at 92 k-points. Near the edges the fit misses a point that is left out of it by about 11 meV, on average.", "The bands have an overlap of 1.59 eV, against an overlap of 1.43 eV in r²SCAN with spin–orbit coupling. A narrow gap or an overlap can change much with the method, and these results with it.", "Within 0.3 eV of their bottom, the conduction bands have minima at a point near k = (0, 0.96, 0.46) (2 valleys), at a point near k = (0, 0.88, 0.45) (4 valleys, 0.04 eV higher) and at a point near k = (0.05, 0.99, 0.38) (4 valleys, 0.13 eV higher). Here k is in the reciprocal axes of the conventional cell. Valleys with a barrier of under 15 meV between them count as one.", "BoltzTraP2 interpolated the bands from 621 k-points that symmetry leaves distinct, and misses further points in and around the overlap by about 45 meV.", "If the real crystal has a gap, even HSE06 may leave it too narrow or closed, since the structure was relaxed without one, which can move the bonds that set it.", "The undoped crystal's own electrons and holes change the coefficient by 10 μV/K or more up to 10²⁰ per cm³ at 300 K, up to 10²¹ at 600 K and up to 10²¹ at 900 K, and the second set's often at heavier doping and lower temperature too. Those values, of which some even have their sign reversed, hang on the overlap, and on giving electrons and holes the same relaxation time.", "The undoped values hang on the overlap, and the coefficient above all on the assumption that electrons and holes have the same relaxation time. At 300, 600 and 900 K the two sets disagree even in its sign, so the bands alone don't settle it.", "The highest power factor is sought among the dopings of 10¹⁷ to 10²¹ per cm³ that give the coefficient the carriers' own sign, and leave the Fermi level within 0.5 eV of the overlap. At 300, 600 and 900 K it is still rising at one of those limits. At 300, 600 and 900 K its coefficient is under 100 μV/K in size, so the carriers' own conduction of heat would leave a poor thermoelectric."]}, "run_times": {"this_property": ["r²SCAN+SOC single point with band energies, 8 runs (4 atoms, 672 k-points): from 6 s (bands at 13 k-points) to 13 s (bands at 142 k-points) on 16 vCPUs (AMD EPYC), summing to 78 s.", "Gaussian-process model of a hybrid's correction to the bands, 4 runs: 1 to 2 s each on 4 vCPUs (AMD EPYC), summing to 6 s.", "HSE06+SOC single point with band energies, 3 runs (4 atoms, 90 k-points, light settings): from 4.1 min (bands at 20 k-points) to 6.1 min (bands at 28 k-points) on 16 vCPUs (AMD EPYC), summing to 15 min.", "BoltzTraP2, band interpolation and Boltzmann transport (4 atoms, 7 bands, 621 irreducible k-points): 12 s on 4 vCPUs (AMD EPYC).", "BoltzTraP2, band interpolation and search for valleys (4 atoms, 7 bands, 621 irreducible k-points): 9 s on 4 vCPUs (AMD EPYC).", "Together these used 4.5 vCPU-hours."]}}